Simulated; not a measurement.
{"formula": "Li2Mg2Si4O11", "space_group": "P-1", "property": "infrared spectrum", "method": {"name": "r²SCAN, from the harmonic vibrations at Γ and the Born charges", "program": "dft", "known_error": "In our tests of r²SCAN on 200 measured infrared and Raman lines of 41 crystals, half of the frequencies were within 1.6% and nine in ten within 7%, soft ones worst, but no intensity was compared with a measurement."}, "notes": ["By symmetry, the optical modes are 57Ag, seen in Raman spectra alone; and 54Au, seen in infrared spectra alone.", "Only a few kinds of bond are examined in naming a mode's motion, so it may also stretch others.", "The lines are at their harmonic, transverse frequencies. Stability away from Γ wasn't calculated. Intensities are areas, averaged over directions and for a mole of the formula as it's written. A relative one has the largest as 100, and is null where symmetry forbids the line. Only the main shares of the kinetic energy are given.", "The remaining notes are on the crystal's structure and ground state.", "The gap in r²SCAN is typically 20 to 30% too narrow, by our tests."], "values": {"infrared_active_lines": 54, "strongest_line_cm-1": 987, "its_intensity_km_per_mol": 1503, "total_intensity_km_per_mol": 12527, "highest_polar_longitudinal_frequency_cm-1": 1176, "lines": [{"frequency_cm-1": 89, "symmetry": "Ag", "relative_intensity": null, "raman_active": true, "kinetic_energy": "O 78%, Si 16%"}, {"frequency_cm-1": 112, "symmetry": "Au", "relative_intensity": 13, "raman_active": false, "kinetic_energy": "O 51%, Li 42%"}, {"frequency_cm-1": 120, "symmetry": "Ag", "relative_intensity": null, "raman_active": true, "kinetic_energy": "O 58%, Si 39%"}, {"frequency_cm-1": 120, "symmetry": "Ag", "relative_intensity": null, "raman_active": true, "kinetic_energy": "O 42%, Li 32%, Si 25%"}, {"frequency_cm-1": 135, "symmetry": "Ag", "relative_intensity": null, "raman_active": true, "kinetic_energy": "O 48%, Mg 36%"}, {"frequency_cm-1": 147, "symmetry": "Au", "relative_intensity": 2, "raman_active": false, "kinetic_energy": "O 44%, Li 27%, Mg 17%"}, {"frequency_cm-1": 149, "symmetry": "Ag", "relative_intensity": null, "raman_active": true, "kinetic_energy": "Li 39%, O 31%, Si 17%"}, {"frequency_cm-1": 157, "symmetry": "Ag", "relative_intensity": null, "raman_active": true, "kinetic_energy": "O 57%, Si 24%"}, {"frequency_cm-1": 160, "symmetry": "Au", "relative_intensity": 4, "raman_active": false, "kinetic_energy": "O 56%, Mg 20%, Si 16%"}, {"frequency_cm-1": 168, "symmetry": "Au", "relative_intensity": 8, "raman_active": false, "kinetic_energy": "O 61%, Mg 16%"}, {"frequency_cm-1": 175, "symmetry": "Ag", "relative_intensity": null, "raman_active": true, "kinetic_energy": "O 55%, Mg 20%, Si 18%"}, {"frequency_cm-1": 182, "symmetry": "Au", "relative_intensity": 9, "raman_active": false, "kinetic_energy": "Mg 40%, O 27%, Li 20%"}, {"frequency_cm-1": 185, "symmetry": "Ag", "relative_intensity": null, "raman_active": true, "kinetic_energy": "O 39%, Li 24%, Si 21%"}, {"frequency_cm-1": 193, "symmetry": "Au", "relative_intensity": 3, "raman_active": false, "kinetic_energy": "O 54%, Si 22%, Mg 19%"}, {"frequency_cm-1": 198, "symmetry": "Au", "relative_intensity": 11, "raman_active": false, "kinetic_energy": "O 41%, Li 33%, Mg 20%"}, {"frequency_cm-1": 199, "symmetry": "Ag", "relative_intensity": null, "raman_active": true, "kinetic_energy": "O 55%, Mg 16%"}, {"frequency_cm-1": 206, "symmetry": "Au", "relative_intensity": 3, "raman_active": false, "kinetic_energy": "O 55%, Si 27%"}, {"frequency_cm-1": 209, "symmetry": "Ag", "relative_intensity": null, "raman_active": true, "kinetic_energy": "O 44%, Li 34%"}, {"frequency_cm-1": 211, "symmetry": "Ag", "relative_intensity": null, "raman_active": true, "kinetic_energy": "O 47%, Mg 34%"}, {"frequency_cm-1": 225, "symmetry": "Au", "relative_intensity": 3, "raman_active": false, "kinetic_energy": "O 49%, Mg 33%, Si 16%"}, {"frequency_cm-1": 229, "symmetry": "Ag", "relative_intensity": null, "raman_active": true, "kinetic_energy": "O 48%, Mg 29%"}, {"frequency_cm-1": 233, "symmetry": "Au", "relative_intensity": 3, "raman_active": false, "kinetic_energy": "O 72%, Mg 17%"}, {"frequency_cm-1": 236, "symmetry": "Ag", "relative_intensity": null, "raman_active": true, "kinetic_energy": "O 74%, Si 15%"}, {"frequency_cm-1": 245, "symmetry": "Au", "relative_intensity": 0, "raman_active": false, "kinetic_energy": "O 52%, Mg 22%"}, {"frequency_cm-1": 247, "symmetry": "Ag", "relative_intensity": null, "raman_active": true, "kinetic_energy": "O 47%, Mg 33%"}, {"frequency_cm-1": 251, "symmetry": "Ag", "relative_intensity": null, "raman_active": true, "kinetic_energy": "O 61%, Li 19%"}, {"frequency_cm-1": 260, "symmetry": "Au", "relative_intensity": 8, "raman_active": false, "kinetic_energy": "O 86%"}, {"frequency_cm-1": 266, "symmetry": "Ag", "relative_intensity": null, "raman_active": true, "kinetic_energy": "Mg 48%, Li 24%, O 22%"}, {"frequency_cm-1": 268, "symmetry": "Ag", "relative_intensity": null, "raman_active": true, "kinetic_energy": "O 45%, Mg 27%, Si 15%"}, {"frequency_cm-1": 272, "symmetry": "Au", "relative_intensity": 0, "raman_active": false, "kinetic_energy": "O 55%, Li 22%, Mg 16%"}, {"frequency_cm-1": 273, "symmetry": "Au", "relative_intensity": 7, "raman_active": false, "kinetic_energy": "O 43%, Li 41%"}, {"frequency_cm-1": 279, "symmetry": "Au", "relative_intensity": 2, "raman_active": false, "kinetic_energy": "Mg 51%, O 23%, Li 18%"}, {"frequency_cm-1": 283, "symmetry": "Ag", "relative_intensity": null, "raman_active": true, "kinetic_energy": "O 78%"}, {"frequency_cm-1": 292, "symmetry": "Au", "relative_intensity": 2, "raman_active": false, "kinetic_energy": "O 64%, Li 24%"}, {"frequency_cm-1": 295, "symmetry": "Ag", "relative_intensity": null, "raman_active": true, "kinetic_energy": "O 63%, Li 19%"}, {"frequency_cm-1": 298, "symmetry": "Ag", "relative_intensity": null, "raman_active": true, "kinetic_energy": "O 53%, Mg 23%, Li 17%"}, {"frequency_cm-1": 301, "symmetry": "Au", "relative_intensity": 13, "raman_active": false, "kinetic_energy": "O 50%, Mg 40%"}, {"frequency_cm-1": 302, "symmetry": "Ag", "relative_intensity": null, "raman_active": true, "kinetic_energy": "O 60%, Li 19%"}, {"frequency_cm-1": 304, "symmetry": "Au", "relative_intensity": 7, "raman_active": false, "kinetic_energy": "O 63%, Si 19%"}, {"frequency_cm-1": 306, "symmetry": "Au", "relative_intensity": 2, "raman_active": false, "kinetic_energy": "O 78%"}, {"frequency_cm-1": 308, "symmetry": "Ag", "relative_intensity": null, "raman_active": true, "kinetic_energy": "O 48%, Mg 26%, Si 18%"}, {"frequency_cm-1": 319, "symmetry": "Ag", "relative_intensity": null, "raman_active": true, "kinetic_energy": "O 59%, Si 18%"}, {"frequency_cm-1": 331, "symmetry": "Ag", "relative_intensity": null, "raman_active": true, "kinetic_energy": "O 66%, Mg 17%"}, {"frequency_cm-1": 332, "symmetry": "Au", "relative_intensity": 16, "raman_active": false, "kinetic_energy": "O 57%, Li 20%, Si 16%"}, {"frequency_cm-1": 344, "symmetry": "Au", "relative_intensity": 14, "raman_active": false, "kinetic_energy": "O 53%, Li 21%, Mg 18%"}, {"frequency_cm-1": 351, "symmetry": "Ag", "relative_intensity": null, "raman_active": true, "kinetic_energy": "O 69%"}, {"frequency_cm-1": 352, "symmetry": "Au", "relative_intensity": 8, "raman_active": false, "kinetic_energy": "O 61%, Li 18%"}, {"frequency_cm-1": 358, "symmetry": "Ag", "relative_intensity": null, "raman_active": true, "kinetic_energy": "O 67%, Li 15%"}, {"frequency_cm-1": 374, "symmetry": "Au", "relative_intensity": 5, "raman_active": false, "kinetic_energy": "O 38%, Li 27%, Mg 23%"}, {"frequency_cm-1": 375, "symmetry": "Ag", "relative_intensity": null, "raman_active": true, "kinetic_energy": "O 59%, Mg 20%"}, {"frequency_cm-1": 381, "symmetry": "Au", "relative_intensity": 2, "raman_active": false, "kinetic_energy": "O 81%"}, {"frequency_cm-1": 382, "symmetry": "Ag", "relative_intensity": null, "raman_active": true, "kinetic_energy": "O 70%, Li 16%"}, {"frequency_cm-1": 393, "symmetry": "Au", "relative_intensity": 31, "raman_active": false, "kinetic_energy": "Li 38%, O 34%, Mg 19%"}, {"frequency_cm-1": 399, "symmetry": "Ag", "relative_intensity": null, "raman_active": true, "kinetic_energy": "Li 38%, Mg 29%, O 27%"}, {"frequency_cm-1": 407, "symmetry": "Ag", "relative_intensity": null, "raman_active": true, "kinetic_energy": "Li 45%, O 42%"}, {"frequency_cm-1": 410, "symmetry": "Au", "relative_intensity": 44, "raman_active": false, "kinetic_energy": "O 54%, Si 32%"}, {"frequency_cm-1": 416, "symmetry": "Au", "relative_intensity": 3, "raman_active": false, "kinetic_energy": "O 70%, Si 19%"}, {"frequency_cm-1": 427, "symmetry": "Au", "relative_intensity": 8, "raman_active": false, "kinetic_energy": "O 57%, Si 21%, Mg 17%"}, {"frequency_cm-1": 433, "symmetry": "Ag", "relative_intensity": null, "raman_active": true, "kinetic_energy": "O 62%, Si 35%"}, {"frequency_cm-1": 435, "symmetry": "Au", "relative_intensity": 0, "raman_active": false, "kinetic_energy": "O 73%, Si 16%"}, {"frequency_cm-1": 439, "symmetry": "Ag", "relative_intensity": null, "raman_active": true, "kinetic_energy": "O 59%"}, {"frequency_cm-1": 446, "symmetry": "Au", "relative_intensity": 7, "raman_active": false, "kinetic_energy": "O 65%, Si 21%"}, {"frequency_cm-1": 448, "symmetry": "Ag", "relative_intensity": null, "raman_active": true, "kinetic_energy": "O 58%, Si 28%"}, {"frequency_cm-1": 468, "symmetry": "Ag", "relative_intensity": null, "raman_active": true, "kinetic_energy": "O 54%, Mg 18%, Li 18%"}, {"frequency_cm-1": 470, "symmetry": "Au", "relative_intensity": 12, "raman_active": false, "kinetic_energy": "O 51%, Li 33%"}, {"frequency_cm-1": 477, "symmetry": "Au", "relative_intensity": 53, "raman_active": false, "kinetic_energy": "O 59%, Si 17%, Mg 16%"}, {"frequency_cm-1": 478, "symmetry": "Ag", "relative_intensity": null, "raman_active": true, "kinetic_energy": "O 51%, Li 20%, Si 18%"}, {"frequency_cm-1": 489, "symmetry": "Au", "relative_intensity": 13, "raman_active": false, "kinetic_energy": "O 58%, Li 21%"}, {"frequency_cm-1": 498, "symmetry": "Au", "relative_intensity": 16, "raman_active": false, "kinetic_energy": "O 52%, Li 25%, Si 22%"}, {"frequency_cm-1": 503, "symmetry": "Au", "relative_intensity": 2, "raman_active": false, "kinetic_energy": "O 56%, Si 29%"}, {"frequency_cm-1": 503, "symmetry": "Ag", "relative_intensity": null, "raman_active": true, "kinetic_energy": "O 93%"}, {"frequency_cm-1": 523, "symmetry": "Au", "relative_intensity": 6, "raman_active": false, "kinetic_energy": "O 72%, Si 19%"}, {"frequency_cm-1": 523, "symmetry": "Ag", "relative_intensity": null, "raman_active": true, "kinetic_energy": "O 65%, Si 18%"}, {"frequency_cm-1": 526, "symmetry": "Ag", "relative_intensity": null, "raman_active": true, "kinetic_energy": "O 41%, Li 26%, Si 19%"}, {"frequency_cm-1": 536, "symmetry": "Au", "relative_intensity": 4, "raman_active": false, "kinetic_energy": "O 65%, Mg 17%"}, {"frequency_cm-1": 546, "symmetry": "Ag", "relative_intensity": null, "raman_active": true, "kinetic_energy": "O 69%, Si 19%"}, {"frequency_cm-1": 548, "symmetry": "Ag", "relative_intensity": null, "raman_active": true, "kinetic_energy": "O 69%, Si 17%"}, {"frequency_cm-1": 566, "symmetry": "Ag", "relative_intensity": null, "raman_active": true, "kinetic_energy": "O 66%, Si 20%"}, {"frequency_cm-1": 570, "symmetry": "Au", "relative_intensity": 8, "raman_active": false, "kinetic_energy": "O 71%"}, {"frequency_cm-1": 668, "symmetry": "Au", "relative_intensity": 9, "raman_active": false, "kinetic_energy": "O 63%, Si 32%"}, {"frequency_cm-1": 679, "symmetry": "Ag", "relative_intensity": null, "raman_active": true, "kinetic_energy": "O 73%, Si 24%"}, {"frequency_cm-1": 684, "symmetry": "Au", "relative_intensity": 13, "raman_active": false, "kinetic_energy": "O 57%, Si 40%"}, {"frequency_cm-1": 689, "symmetry": "Ag", "relative_intensity": null, "raman_active": true, "kinetic_energy": "O 53%, Si 45%"}, {"frequency_cm-1": 710, "symmetry": "Ag", "relative_intensity": null, "raman_active": true, "kinetic_energy": "Si 49%, O 48%"}, {"frequency_cm-1": 724, "symmetry": "Au", "relative_intensity": 8, "raman_active": false, "kinetic_energy": "O 56%, Si 43%"}, {"frequency_cm-1": 753, "symmetry": "Au", "relative_intensity": 0, "raman_active": false, "kinetic_energy": "Si 64%, O 34%", "motion": "stretches Si–O"}, {"frequency_cm-1": 757, "symmetry": "Ag", "relative_intensity": null, "raman_active": true, "kinetic_energy": "Si 63%, O 36%"}, {"frequency_cm-1": 772, "symmetry": "Au", "relative_intensity": 0, "raman_active": false, "kinetic_energy": "Si 67%, O 32%", "motion": "stretches Si–O"}, {"frequency_cm-1": 790, "symmetry": "Ag", "relative_intensity": null, "raman_active": true, "kinetic_energy": "Si 71%, O 28%", "motion": "stretches Si–O"}, {"frequency_cm-1": 922, "symmetry": "Ag", "relative_intensity": null, "raman_active": true, "kinetic_energy": "O 68%, Si 32%", "motion": "stretches Si–O"}, {"frequency_cm-1": 932, "symmetry": "Au", "relative_intensity": 17, "raman_active": false, "kinetic_energy": "O 64%, Si 36%", "motion": "stretches Si–O"}, {"frequency_cm-1": 954, "symmetry": "Au", "relative_intensity": 58, "raman_active": false, "kinetic_energy": "O 71%, Si 29%", "motion": "stretches Si–O"}, {"frequency_cm-1": 954, "symmetry": "Ag", "relative_intensity": null, "raman_active": true, "kinetic_energy": "O 70%, Si 29%", "motion": "stretches Si–O"}, {"frequency_cm-1": 965, "symmetry": "Ag", "relative_intensity": null, "raman_active": true, "kinetic_energy": "O 64%, Si 36%", "motion": "stretches Si–O"}, {"frequency_cm-1": 972, "symmetry": "Au", "relative_intensity": 14, "raman_active": false, "kinetic_energy": "O 69%, Si 31%", "motion": "stretches Si–O"}, {"frequency_cm-1": 973, "symmetry": "Ag", "relative_intensity": null, "raman_active": true, "kinetic_energy": "O 76%, Si 24%", "motion": "stretches Si–O"}, {"frequency_cm-1": 974, "symmetry": "Ag", "relative_intensity": null, "raman_active": true, "kinetic_energy": "O 75%, Si 25%", "motion": "stretches Si–O"}, {"frequency_cm-1": 975, "symmetry": "Au", "relative_intensity": 41, "raman_active": false, "kinetic_energy": "O 72%, Si 28%", "motion": "stretches Si–O"}, {"frequency_cm-1": 977, "symmetry": "Au", "relative_intensity": 62, "raman_active": false, "kinetic_energy": "O 73%, Si 27%", "motion": "stretches Si–O"}, {"frequency_cm-1": 987, "symmetry": "Au", "relative_intensity": 100, "raman_active": false, "kinetic_energy": "O 59%, Si 40%", "motion": "stretches Si–O"}, {"frequency_cm-1": 1035, "symmetry": "Ag", "relative_intensity": null, "raman_active": true, "kinetic_energy": "O 56%, Si 43%", "motion": "stretches Si–O"}, {"frequency_cm-1": 1042, "symmetry": "Au", "relative_intensity": 39, "raman_active": false, "kinetic_energy": "O 55%, Si 45%", "motion": "stretches Si–O"}, {"frequency_cm-1": 1053, "symmetry": "Au", "relative_intensity": 69, "raman_active": false, "kinetic_energy": "O 77%, Si 23%", "motion": "stretches Si–O"}, {"frequency_cm-1": 1054, "symmetry": "Ag", "relative_intensity": null, "raman_active": true, "kinetic_energy": "O 71%, Si 28%", "motion": "stretches Si–O"}, {"frequency_cm-1": 1055, "symmetry": "Ag", "relative_intensity": null, "raman_active": true, "kinetic_energy": "O 62%, Si 37%", "motion": "stretches Si–O"}, {"frequency_cm-1": 1069, "symmetry": "Au", "relative_intensity": 9, "raman_active": false, "kinetic_energy": "O 79%, Si 21%", "motion": "stretches Si–O"}, {"frequency_cm-1": 1076, "symmetry": "Ag", "relative_intensity": null, "raman_active": true, "kinetic_energy": "O 70%, Si 30%", "motion": "stretches Si–O"}, {"frequency_cm-1": 1095, "symmetry": "Ag", "relative_intensity": null, "raman_active": true, "kinetic_energy": "O 68%, Si 31%", "motion": "stretches Si–O"}, {"frequency_cm-1": 1116, "symmetry": "Au", "relative_intensity": 23, "raman_active": false, "kinetic_energy": "O 57%, Si 43%", "motion": "stretches Si–O"}, {"frequency_cm-1": 1147, "symmetry": "Au", "relative_intensity": 16, "raman_active": false, "kinetic_energy": "O 81%, Si 19%", "motion": "stretches Si–O"}, {"frequency_cm-1": 1148, "symmetry": "Ag", "relative_intensity": null, "raman_active": true, "kinetic_energy": "O 80%, Si 19%", "motion": "stretches Si–O"}]}, "structure": {"cell": {"a": 6.881, "b": 7.4, "c": 8.646, "alpha": 99.35, "beta": 101.11, "gamma": 104.73}, "sites": [["Li", "2i", 0.1077, 0.2912, 0.1949], ["Li", "2i", 0.3626, 0.749, 0.8452], ["Mg", "2i", 0.1304, 0.8814, 0.6011], ["Mg", "2i", 0.382, 0.1194, 0.3906], ["Si", "2i", 0.0202, 0.7243, 0.2251], ["Si", "2i", 0.2608, 0.1071, 0.9691], ["Si", "2i", 0.2676, 0.4754, 0.5934], ["Si", "2i", 0.4586, 0.7245, 0.2327], ["O", "2i", 0.0838, 0.9108, 0.3697], ["O", "2i", 0.1006, 0.2381, 0.9425], ["O", "2i", 0.1196, 0.4606, 0.7248], ["O", "2i", 0.1747, 0.3051, 0.4345], ["O", "2i", 0.1779, 0.9046, 0.8417], ["O", "2i", 0.2086, 0.6511, 0.181], ["O", "2i", 0.3188, 0.1149, 0.1569], ["O", "2i", 0.3164, 0.6954, 0.581], ["O", "2i", 0.4364, 0.0845, 0.627], ["O", "2i", 0.4757, 0.2408, 0.9342], ["O", "2i", 0.4806, 0.4537, 0.7043]], "relaxed_in": "r²SCAN", "starting_structure": "a calculated one from the Materials Project"}, "ground_state": {"method": "r²SCAN", "program": "dft", "energy_above_hull_meV_per_atom": 13, "magnetic_order": "none"}, "notes_on_the_results": {"notes": ["The Born charges, as means over directions and each element's atoms, are 1.12 for Li, 2.13 for Mg, 3.07 for Si and −1.71 for O. A line's dipole needn't follow from the mean Born charges, since their principal values run from −2.81 to −1.08 for O."]}, "run_times": {"this_property": ["r²SCAN DFPT Γ-point phonons, permittivity and Born charges with their ground state (38 atoms, 30 k-points, further k-points of its own for the field's response): 2.3 min on 16 vCPUs (Intel Xeon)."]}}